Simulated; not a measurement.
{"formula": "Ti2PtAuAl2", "space_group": "P-6m2", "property": "surface energy and work function", "of": {"face": "(0 0 0 1)", "terminations": ["half a plane of Ti, with PtAl at 1.37 Å beneath it as cut", "half a plane of Ti, with AuAl at 1.48 Å beneath it as cut"]}, "method": {"name": "r²SCAN on a slab", "program": "dft"}, "notes": ["The cut leaves half of one plane on each side, and a face that ends in a whole plane can have very different values.", "The slab's two sides differ, so its energy and stress are their means, and any pair of numbers is in the order of the terminations.", "The slab is bare and stoichiometric. A learned potential (PET-OMat) chose its cut and starting positions, from which r²SCAN relaxed it, with its middle held.", "The values leave out spin–orbit coupling.", "The remaining notes are on the crystal's structure and ground state.", "r²SCAN can give a metal moments that are too large, or that the real one lacks, and can choose the wrong order."], "caution": "Some of these results are doubtful; see the notes after them.", "values": {"mean_surface_energy_J_per_m2": null, "work_function_eV": null}, "structure": {"cell": {"a": 4.394, "c": 5.697}, "sites": [["Ti", "2g", 0, 0, 0.2403], ["Pt", "1c", "1/3", "2/3", 0], ["Au", "1f", "2/3", "1/3", 0.5], ["Al", "1d", "1/3", "2/3", 0.5], ["Al", "1e", "2/3", "1/3", 0]], "relaxed_in": "r²SCAN", "starting_structure": "a calculated one from the Open Quantum Materials Database", "slab": {"atoms": 24, "thickness_A": 11.4, "surface_cell": {"a": 4.39, "b": 7.61, "gamma": 90.0}}}, "ground_state": {"method": "r²SCAN", "program": "dft", "energy_above_hull_meV_per_atom": 0, "magnetic_order": "ferromagnetic"}, "notes_on_the_results": {"notes": ["Those differ slightly, which adds to the error of any difference between the runs, and can by itself fail a check.", "The slab, or the cell that it's set against, may not have kept the crystal's state of spins and orbitals. So its figures are unreliable, and none is given as a value.", "The cut breaks 17.9 Ti–Al (2.88 to 2.94 Å), 9.0 Ti–Au (2.94 Å), 9.0 Ti–Pt (2.88 Å), 6.0 Au–Al (2.85 Å), 6.0 Pt–Al (2.85 Å) and 6.0 Ti–Ti (2.74 to 2.96 Å) bonds per nm², for the two new faces together."], "on_the_method": {"known_error": "None applies, since it gives no value."}}, "run_times": {"this_property": ["The learned potential PET-OMat, first guess at the structure, which DFT may not use (6 atoms): 11 s on 4 vCPUs (Intel Xeon).", "The learned potential PET-OMat, screening and relaxations of candidate slabs, 3 runs (at most 96 atoms): from 28 s (1 face) to 2.0 min (13 faces) on 16 vCPUs (AMD EPYC), summing to 3.1 min.", "r²SCAN relaxation in a fixed cell, 4 runs (spin-polarised, cell with vacuum): from 23 s (12 atoms, 81 k-points, 5 steps) to 4.3 min (36 atoms, 35 k-points, 6 steps) on 16 vCPUs (Intel Xeon), summing to 9.4 min.", "r²SCAN single point, 6 runs (spin-polarised): from 26 s (12 atoms, 169 k-points, cell with vacuum) to 10 min (36 atoms, 70 k-points, cell with vacuum) on 16 vCPUs (Intel Xeon), summing to 21 min.", "r²SCAN single point, 3 runs (6 atoms, spin-polarised): from 45 s (2,028 k-points) to 5.3 min (2,262 k-points) on 4 vCPUs (Intel Xeon), summing to 8.7 min.", "r²SCAN relaxation in a fixed cell (24 atoms, 45 k-points, spin-polarised, cell with vacuum, 6 steps): 13 min on 16 vCPUs (Intel Xeon).", "r²SCAN single point (30 atoms, 78 k-points, spin-polarised, cell with vacuum): 21 min on 16 vCPUs (Intel Xeon).", "Together these used 18 vCPU-hours.", "These runs were for 5 cuts of its faces together."]}}